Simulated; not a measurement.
{"formula": "Tl2Ti2O5", "space_group": "C2/m", "property": "effective masses", "method": {"name": "r²SCAN without spin–orbit coupling or phonons, as the bare bands' conductivity masses, averaged over each edge's carriers at 300 K", "program": "The DFT code and BoltzTraP2 26.3.1", "known_error": "In our tests against HSE06 with spin–orbit coupling, r²SCAN's mean masses were 8% off for the electrons of 12 semiconductors and 13% off for the holes of nine, which were mostly too light."}, "notes": ["A carrier's mass is the harmonic mean over directions.", "The distance to the next band is the least at one k-point, among the states within 0.1 eV of the edge.", "Spin–orbit coupling on its heavy atoms can change the masses markedly.", "Coordinates of k are in the reciprocal axes of the conventional cell.", "The remaining notes are on the crystal's structure and ground state.", "The gap in r²SCAN is typically 20 to 30% too narrow, by our tests.", "With spin–orbit coupling a gap in r²SCAN is usually too narrow, so it needn't be nearer the real one than the gap without."], "values": {"electron_mass_mₑ": 0.56, "electron_masses_by_direction_mₑ": {"along b": 0.46, "at 15° from c": 0.55, "at 15° from the normal to the bc plane": 0.76}, "electron_density_of_states_mass_mₑ": 0.89, "effective_density_of_conduction_states_at_300_K_per_cm3": 2.1e+19, "conduction_bottom_at": "near k = (0, 0.49, 0)", "distance_to_the_next_conduction_band_eV": 0.78, "hole_mass_mₑ": 1.9, "hole_masses_by_direction_mₑ": {"along c": 1.0, "along b": 2.3, "normal to the bc plane": 4.8}, "hole_density_of_states_mass_mₑ": 5.3, "effective_density_of_valence_states_at_300_K_per_cm3": 3.1e+20, "valence_top_at": "near k = (0.3, 0.49, 0.09)", "distance_to_the_next_valence_band_eV": 0.0}, "structure": {"cell": {"a": 11.289, "b": 3.798, "c": 6.848, "beta": 96.51}, "sites": [["Tl", "4i", 0.3856, 0, 0.6225], ["Ti", "4i", 0.1493, 0, 0.9089], ["O", "2a", 0, 0, 0], ["O", "4i", 0.1448, 0, 0.653], ["O", "4i", 0.3187, 0, 0.0282]], "relaxed_in": "r²SCAN", "starting_structure": "a calculated one, made by putting other elements into a structure from the Materials Project or the Crystallography Open Database and relaxing it with the learned potential PET-OMat"}, "ground_state": {"method": "r²SCAN", "program": "dft", "energy_above_hull_meV_per_atom": 38, "magnetic_order": "none"}, "run_times": {"this_property": ["r²SCAN single point with band energies, 2 runs (9 atoms, 60 k-points): 5 s (bands at 1 k-point) and 11 s (bands at 112 k-points) on 4 vCPUs (Intel Xeon).", "r²SCAN single point with band energies, 4 runs (9 atoms, 60 k-points): from 5 s (bands at 295 k-points) to 8 s (bands at 320 k-points) on 16 vCPUs (Intel Xeon), summing to 24 s.", "BoltzTraP2, band interpolation and Boltzmann transport (9 atoms, 3 bands, 640 irreducible k-points): 7 s on 4 vCPUs (Intel Xeon).", "Together these used 7.9 vCPU-minutes."]}}